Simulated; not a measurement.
{"formula": "CoRh6Ga5", "space_group": "Immm", "property": "magnetic ground state among collinear orders", "method": {"name": "r²SCAN", "program": "dft", "known_error": "On metals of V to Ni other than oxides and halides in our tests, it told rightly whether a magnet has a net moment or is an antiferromagnet in 82 of 96, made strong magnets' net moments 14% too large on average, and gave moments to 13 of 22 that have no magnetic order. Its competing phases and elements may have used any of our builds. Put on one zero, their energies agreed within 0.13 meV per atom in nine of ten, but about one magnetic run in fifty ended in another state."}, "notes": ["The moments are spins alone, and a site's is that within a sphere whose radius is about 0.4 of its atom's shortest bond.", "A label such as Rh1 counts that element's sites, in the structure's order.", "Moments that are too large can reverse the polarisation's sign, as they do in iron.", "In our tests r²SCAN made most magnetic metals' net moments too large, a few by over half. A weak moment can be several times too large, and even a large one may not be real."], "caution": "Some of these results are doubtful; see the notes after them.", "structure": {"cell": {"a": 4.227, "b": 5.989, "c": 12.694}, "sites": [["Co", "2a", 0, 0, 0], ["Rh", "4h", 0, 0.2437, 0.5], ["Rh", "8l", 0, 0.2528, 0.1688], ["Ga", "2d", 0.5, 0, 0.5], ["Ga", "4i", 0, 0, 0.332], ["Ga", "4j", 0.5, 0, 0.1593]], "relaxed_in": "r²SCAN", "starting_structure": "a calculated one from the Alexandria database"}, "values": {"magnetic_order": "ferromagnetic", "kind_of_order_is_decided_in_this_method": false, "net_moment_μB_per_formula_unit": 2.6, "magnetisation_T": 0.19, "site_moments_μB": {"Co": 2.13, "Rh1": 0.16, "Rh2": 0.08}, "spin_polarisation_at_fermi_level_percent": -10, "list_of_orders": [{"order": "spins opposed in none of the Co–Co pairs at 4.21 Å, all at 6.03 Å and half at 7.32 Å", "energy_meV_per_magnetic_atom": -51}, {"order": "spins opposed in all of the Co–Co pairs at 4.21 Å, none at 6.03 Å and half at 7.32 Å", "energy_meV_per_magnetic_atom": -39}, {"order": "parallel spins", "energy_meV_per_magnetic_atom": 0}, {"order": "spins opposed in none of the Co–Co pairs at 4.21 Å, none at 6.03 Å and all at 7.32 Å", "energy_meV_per_magnetic_atom": 10.0}]}, "ground_state": {"method": "r²SCAN", "program": "dft", "energy_above_hull_meV_per_atom": 0}, "notes_on_the_results": {"notes": ["By their coarse meshes of k-points, the list's energies can be several meV off.", "The polarisation is averaged over about 0.1 eV, and is negative since it favours the minority spin.", "The magnetic order is undecided, since the states that were compared may fill their orbitals differently. The values are for the one that ends lowest.", "This is the lowest state found from six collinear starts. The list's distances and energies, per Co, are from rougher runs with fewer k-points, on the structure relaxed from parallel spins. With the two compared states relaxed and with the full k-points, the best other state lies 27 meV per Co higher. The list leaves out further states, from +40 up.", "The rougher runs and the final ones disagree by far more than their k-points explain, so they probably reached different fillings of the orbitals. So the differences from parallel spins in the list aren't couplings of the spins, and the order is in doubt."]}}